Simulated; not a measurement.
{"formula": "YRhH6", "space_group": "R-3m", "property": "effective masses", "method": {"name": "r²SCAN without spin–orbit coupling or phonons, as the bare bands' conductivity masses, averaged over each edge's carriers at 300 K", "program": "The DFT code and BoltzTraP2 26.3.1", "known_error": "We have no test on the edges of a gap that may lie between d levels, whose masses depend strongly on the functional."}, "notes": ["A carrier's mass is the harmonic mean over directions.", "The distance to the next band is the least at one k-point, among the states within 0.1 eV of the edge.", "Spin–orbit coupling splits a degenerate valence top, and can make the holes' density-of-states mass lighter.", "Coordinates of k are in the reciprocal axes of the conventional cell.", "The remaining notes are on the crystal's structure and ground state.", "The gap in r²SCAN is typically 20 to 30% too narrow, by our tests."], "values": {"electron_mass_mₑ": 0.55, "electron_masses_by_direction_mₑ": {"in the ab plane": 0.54, "along c": 0.56}, "electron_density_of_states_mass_mₑ": 2.4, "effective_density_of_conduction_states_at_300_K_per_cm3": 9.3e+19, "conduction_bottom_at": "zone-boundary point k = (0, 0.5, 1)", "distance_to_the_next_conduction_band_eV": 2.07, "hole_mass_mₑ": 0.3, "hole_masses_by_direction_mₑ": {"in the ab plane": 0.34, "along c": 0.24}, "hole_density_of_states_mass_mₑ": 0.55, "effective_density_of_valence_states_at_300_K_per_cm3": 1e+19, "valence_top_at": "Γ", "distance_to_the_next_valence_band_eV": 0.0}, "structure": {"cell": {"a": 4.425, "c": 11.633}, "sites": [["Y", "3a", 0, 0, 0], ["Rh", "3b", 0, 0, 0.5], ["H", "18h", 0.1579, 0.8421, 0.2458]], "relaxed_in": "r²SCAN", "starting_structure": "a calculated one from the Alexandria database"}, "ground_state": {"method": "r²SCAN", "program": "dft", "energy_above_hull_meV_per_atom": 0, "magnetic_order": "none"}, "notes_on_the_results": {"notes": ["Two bands meet at the valence top, to within 5 meV."]}, "run_times": {"this_property": ["r²SCAN single point with band energies, 5 runs (8 atoms, 5×5×5 k-mesh): from 6 s (bands at 94 k-points) to 9 s (bands at 320 k-points) on 4 vCPUs (Intel Xeon), summing to 37 s.", "BoltzTraP2, band interpolation and Boltzmann transport (8 atoms, 3 bands, 541 irreducible k-points): 8 s on 4 vCPUs (Intel Xeon).", "Together these used 3.0 vCPU-minutes."]}}